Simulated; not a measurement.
{"formula": "PrCr2Al20", "space_group": "Fd-3m", "property": "optical response and colour of a metal", "method": {"name": "r²SCAN", "program": "our DFT code", "known_error": "In our tests on 21 metals, its reflectance near 633 nm missed the measured one by 4 percentage points in the median, but by 19 to 28 in copper, TiN and AuAl₂, and in an earlier test by 38 in VN."}, "notes": ["The spectrum is that of independent particles, without local fields or spin–orbit coupling. The free electrons' damping isn't calculated, but taken as 0.1 eV. The transitions between bands are smeared by 0.1 eV, and their lifetimes, which would smooth peaks and dips, are left out.", "A reflectance is a flat surface's at normal incidence, and the colour is that of its mirror reflection in daylight. They and ε are means over polarisations. The film is free-standing and has that mean ε, and the sunlight is AM1.5G. The sphere is far smaller than the wavelength, and a value for a range is a mean over photon energy. The dip is the lowest clear local minimum from 390 to 750 nm, and its place is only rough.", "These are the figures of the magnetic order that is given, and can change much with that order. The plasma energy and colour can be far off if the moments are false. The 4f electrons of Pr are held in the core, so every transition from or to them is missing.", "The lowest plasmon is taken as the first energy at which ε₁ rises through zero with an ε₂ under 2, or under 5 if that zero is sharp. The strongest peak of energy loss can lie far higher. Over 8 eV ε₁ often grazes zero, so the plasmon can be many eV wide, and another zero could have counted. Its energy hasn't been tested against measurement.", "The remaining notes are on the crystal's structure and ground state.", "Pr is calculated as trivalent, with its 4f electrons held in the core, so their moment and levels are left out. Its PAW file is pslibrary's, regenerated with an added f projector that was set by agreement with VASP.", "r²SCAN puts the magnetic metals Cr, Fe and Co too low in energy beside many of their compounds, so one that has been made can seem unstable, most of all where that element is among its competing phases.", "r²SCAN can give a metal moments that are too large, or that the real one lacks, and can choose the wrong order."], "values": {"unscreened_plasma_energy_of_free_electrons_eV": 3.09, "lowest_plasmon_eV": 16.32, "interband_onset_eV": null, "reflectance_percent": {"450 nm": 65, "550 nm": 70, "633 nm": 72, "650 nm": 72}, "permittivity_at_633_nm": {"ε1": -17, "ε2": 30}, "dip_in_reflectance": {"wavelength_nm": 420, "reflectance_percent": 63}, "interband_ε2": {"0.5 eV": 165, "0.75 eV": 137, "1 eV": 96, "1.25 eV": 58, "1.5 eV": 42, "2 eV": 29, "3 eV": 20, "5 eV": 7.0}, "plasmonic_quality_−ε1/ε2_at_633_nm": 0.57, "colour_CIELAB": {"L*": 87, "a*": 0, "b*": 4, "C*": 4}, "sunlight_absorbed_by_an_opaque_piece_percent": 26, "daylight_through_a_10_nm_film_percent": 14, "absorption_of_a_small_sphere_in_water_um2_per_um3": {"400 to 700 nm": 10, "700 to 1350 nm": 2.3}, "mean_interband_ε2_from_800_to_2500_nm": 95}, "structure": {"origin_choice": 2, "cell": {"a": 14.418}, "sites": [["Pr", "8a", 0.125, 0.125, 0.125], ["Cr", "16d", 0.5, 0.5, 0.5], ["Al", "16c", 0, 0, 0], ["Al", "48f", 0.489, 0.125, 0.125], ["Al", "96g", 0.0579, 0.0579, 0.3276]], "relaxed_in": "r²SCAN", "starting_structure": "a measured one from the Crystallography Open Database"}, "ground_state": {"method": "r²SCAN", "program": "our DFT code", "energy_above_hull_meV_per_atom": 13, "magnetic_order_without_4f_moments": "ferromagnetic"}, "notes_on_the_results": {"notes": ["With the transitions between bands, the lowest plasmon lies at 16.32 eV, where the mean ε₁ rises through zero and ε₂, with the free electrons' part, is 0.10.", "The mean ε₂ of the transitions between bands is already over 1 at 0.3 eV, the lowest energy that is looked at, so no onset is given. A clear window, in which it stays under 1 just above the plasmon, is looked for only where the plasmon lies under 5 eV.", "The absorption of a small sphere of it in water has no strong, clear peak between 0.5 and 5 eV, but rises to 42 μm² per μm³ by 5 eV. The sphere's plasmon needs ε₁ near −3.5 and a small ε₂."]}, "run_times": {"this_property": ["Our DFT code, r²SCAN single point with independent-particle optics (46 atoms, 5×5×5 k-mesh, 252 empty bands, spin-polarised): 47 min on 16 vCPUs (AMD EPYC)."]}}